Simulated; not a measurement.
{"formula": "CrSb2", "space_group": "Pnnm", "property": "relaxed structure and ground state", "method": {"name": "PBE+D3", "program": "dft", "in_general": "The crystal is relaxed with density functional theory in a plane-wave PAW code, using PBE+D3, with spin. That is PBE, a GGA functional, with the D3(BJ) correction for dispersion forces. DFT starts from a learned potential's guess (PET-MAD or PET-OMat) where that lies near the starting structure, and from the starting structure too where the guess goes far. A few collinear magnetic orders are tried wherever a moment survives, and the relaxation keeps the starting symmetry unless such an order lowers it. All this is at 0 K, for perfectly ordered crystals, without zero-point energy, spin–orbit coupling or a Hubbard U."}, "caution": "Some of these results are doubtful; see the notes after them.", "values": {"volume_Å3_per_atom": 22.06, "density_g_per_cm3": 7.41, "formation_energy_eV_per_atom": -0.052, "band_gap_eV": 0.06, "least_direct_gap_eV": 0.29, "magnetic_order": "antiferromagnetic", "net_spin_moment_μB_per_formula_unit": 0.0, "largest_atomic_spin_moment_μB": 2.46}, "structure": {"cell": {"a": 5.958, "b": 6.807, "c": 3.264}, "sites": [["Cr", "2a", 0, 0, 0], ["Sb", "4g", 0.1819, 0.3619, 0]], "relaxed_in": "PBE+D3", "starting_structure": "a measured one from the Crystallography Open Database", "before_relaxation": {"space_group": "Pnnm", "cell": {"a": 6.027, "b": 6.874, "c": 3.272}, "sites": [["Cr", "2a", 0, 0, 0], ["Sb", "4g", 0.1764, 0.3638, 0]]}}, "measured": ["Measured at an unlisted temperature: a = 6.027 Å, b = 6.874 Å and c = 3.272 Å (Acta Chemica Scandinavica A 33, 469, 1979; COD 9012573). The relaxed volume is 2.4% smaller. In the measured cell, the relaxed fractional coordinates put every atom within 0.04 Å of its measured place."], "notes_on_the_results": {"notes": ["Relaxed CrSb₂: space group Pnnm, 6 atoms in the primitive cell, 22.06 Å³ per atom, 7.41 g/cm³", "Neighbours: Cr has 6 Sb (4 at 2.67 and 2 at 2.69 Å) and 2 Cr at 3.26 Å. Sb has 3 Cr (2 at 2.67 and 1 at 2.69 Å) and 1 Sb at 2.87 Å.", "Formation energy: −0.052 eV per atom, from antiferromagnetic bcc Cr (space group Im-3m) and rhombohedral Sb (space group R-3m).", "D3's coefficients for Cr aren't steady in this crystal. As its lengths go from 85% to 102%, their change moves D3's energy by 148 meV per atom, by the program s-dftd3. In our tests of HSE06+D3, crystals in which it moved by over 8 meV per atom typically came out 2% larger in volume than in r²SCAN+rVV10, and others 3% smaller. So this cell and its energy may be false.", "Magnetism: antiferromagnetic, with no net moment. Spins are opposed in all of the Cr–Cr pairs at 3.26 Å. The spins form alternating (011) layers, 2.9 Å apart. The moments within atomic spheres, whose radii are about 0.4 of each atom's shortest bond and so grow with it, are Cr ±2.46, Sb ±0.04 μB.", "This is the lowest state found from 21 collinear starts. On the structure relaxed from parallel spins, rougher runs with fewer k-points give the states these energies in meV per Cr, by the share of Cr–Cr pairs that are opposed: this order (all at 3.28 Å, none at 5.93 Å and all at 6.77 Å), −156; all at 3.28 Å, none at 5.93 Å and 5/6 at 6.77 Å, −152; all at 3.28 Å, half at 5.93 Å and half at 6.77 Å, −152; all at 3.28 Å, all at 5.93 Å and none at 6.77 Å, −151; parallel (2.0 μB on Cr), 0. With each relaxed and with the full k-points, this state lies 160 meV per Cr below parallel spins. The list leaves out further states, from −151 up.", "This order strains the crystal by up to 0.6% and shifts atoms by up to 0.01 Å, which is averaged out in the structure above.", "Band gap (PBE+D3): 0.06 eV, indirect. The least direct gap is 0.29 eV. That is in the zone of the magnetic cell, which is twice as large as the crystal's primitive cell and folds its bands."], "on_the_method": {"caveats": ["D3's coefficients for Cr aren't steady in this crystal. As its lengths go from 85% to 102%, their change moves D3's energy by 148 meV per atom, by the program s-dftd3. In our tests of HSE06+D3, crystals in which it moved by over 8 meV per atom typically came out 2% larger in volume than in r²SCAN+rVV10, and others 3% smaller. So this cell and its energy may be false.", "D3's coefficients change steeply with this crystal's size, which may have given it a false cell, energy, modulus or magnetic order."]}}, "run_times": {"this_calculation": ["PBE+D3 single point, 29 runs: from 4 s (6 atoms, 72 k-points, spin-polarised) to 1.7 min (12 atoms, 144 k-points, spin-polarised, light settings) on 4 vCPUs, summing to 14 min.", "PBE+D3 single point, 5 runs (24 atoms, spin-polarised, light settings): from 14 s (96 k-points) to 62 s (72 k-points) on 16 vCPUs, summing to 3.1 min.", "PBE+D3 relaxation, 6 runs (spin-polarised): from 26 s (6 atoms, 288 k-points, 11 steps) to 3.7 min (6 atoms, 270 k-points, 24 steps) on 16 vCPUs, summing to 8.7 min.", "PBE+D3 single point with band energies, 4 runs (12 atoms, 150 k-points, spin-polarised): from 10 s (bands at 25 k-points) to 19 s (bands at 164 k-points) on 16 vCPUs (AMD EPYC), summing to 54 s.", "s-dftd3, D3 dispersion energies at several volumes (6 atoms): 1 s on 4 vCPUs (Intel Xeon).", "Together these used 4.3 vCPU-hours."]}}